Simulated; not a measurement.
{"material": "amorphous Sn₃₈Zn₃₆In₂₆ oxide", "nominal_atomic_percent": {"In": 10.36, "O": 60.16, "Sn": 15.14, "Zn": 14.34}, "how_its_cells_were_made": "The learned potential PET-MAD-S 1.6 cooled 6 melts of about 98 atoms (starting temperature 3300 to 3900 K) at 73 to 680 K/ps, with its pressure corrected to DFT's, to 45% of their starting temperature, and then to 300 K in a few ps. VASP, in r²SCAN+rVV10 without spin, then relaxed each glass's atoms and volume at 0 K. Springs kept the hot anions from pairing. So fast a quench leaves more disorder than a real glass has, and the composition may really crystallise or unmix.", "cell": "Number 3 of 6. One cell's values scatter about the glass's.", "atoms_in_the_cell": {"In": 10, "O": 59, "Sn": 15, "Zn": 14}, "structure": {"method": "A learned potential's quench, last relaxed in r²SCAN+rVV10 by our DFT code.", "cubic_cell_side_angstrom": 10.722, "positions_angstrom": {"In": [[10.17, 5.61, 5.6], [0.98, 10.17, 10.36], [1.89, 5.25, 3.14], [3.37, 4.41, 0.17], [1.87, 8.41, 5.53], [7.1, 8.83, 1.77], [8.67, 1.37, 0.49], [4.7, 6.59, 2.67], [8.05, 5.95, 2.98], [8.63, 4.61, 8.43]], "O": [[8.31, 5.71, 6.66], [7.69, 3.11, 7.23], [0.62, 8.43, 0.85], [8.35, 4.51, 1.52], [1.27, 3.84, 10.47], [3.45, 2.26, 4.79], [2.65, 5.27, 6.28], [5.13, 4.32, 1.52], [9.56, 3.11, 9.85], [6.7, 5.09, 9.37], [6.63, 6.0, 4.52], [2.79, 10.05, 4.7], [5.8, 7.39, 6.92], [3.93, 5.04, 3.88], [5.29, 4.69, 6.55], [2.06, 2.61, 7.26], [7.66, 9.86, 3.49], [0.59, 4.25, 4.5], [4.76, 2.12, 7.7], [8.58, 1.14, 5.05], [5.61, 0.13, 5.06], [6.23, 2.98, 4.27], [8.72, 4.18, 4.43], [0.26, 9.8, 6.03], [0.54, 1.54, 4.41], [3.03, 7.66, 7.2], [5.24, 1.41, 2.39], [3.11, 6.25, 1.31], [7.72, 10.2, 0.36], [0.09, 4.63, 7.74], [2.41, 0.44, 1.81], [4.26, 7.66, 4.42], [10.62, 0.78, 0.81], [3.29, 5.04, 8.92], [1.55, 1.33, 9.61], [7.0, 2.44, 10.48], [10.6, 9.66, 3.3], [10.4, 1.42, 7.54], [1.5, 7.24, 3.81], [7.46, 0.44, 8.25], [3.06, 10.62, 7.52], [8.94, 7.71, 1.46], [5.31, 8.37, 9.42], [1.1, 6.97, 9.57], [2.63, 3.45, 2.18], [5.23, 0.29, 9.92], [3.58, 2.18, 0.12], [0.23, 5.83, 1.9], [5.01, 9.37, 2.07], [8.45, 8.9, 6.19], [9.41, 5.79, 10.02], [7.98, 8.0, 9.21], [9.41, 7.04, 4.11], [10.69, 3.08, 1.94], [10.28, 9.32, 9.13], [8.3, 1.8, 2.55], [6.5, 6.8, 1.75], [0.4, 7.13, 6.69], [2.95, 9.46, 10.39]], "Sn": [[9.77, 7.73, 10.25], [6.74, 4.26, 0.42], [10.23, 4.52, 0.59], [4.39, 3.11, 3.27], [7.01, 4.28, 5.66], [6.79, 9.7, 9.36], [1.56, 2.08, 0.96], [10.66, 7.77, 2.63], [6.82, 1.04, 3.78], [4.27, 0.21, 0.95], [9.79, 2.64, 3.71], [9.31, 9.96, 4.76], [0.57, 2.82, 8.61], [4.37, 6.37, 5.96], [1.75, 6.08, 7.93]], "Zn": [[2.38, 7.63, 0.21], [3.52, 1.27, 8.96], [9.98, 8.68, 7.37], [7.38, 7.39, 5.86], [3.78, 3.76, 7.41], [8.6, 1.34, 7.02], [1.77, 2.96, 5.37], [4.55, 9.58, 4.06], [1.53, 0.13, 3.53], [4.19, 0.94, 6.12], [6.28, 6.85, 8.72], [1.3, 0.5, 6.92], [6.35, 2.02, 8.68], [3.73, 9.05, 8.5]]}}, "density": {"method": "The volume that VASP's r²SCAN+rVV10 gave after the learned potential's quench.", "known_error": "It was 4% from the measured density (root mean square) in 45 oxide glasses and dense films.", "g_per_cm3": 6.45}, "thermal_conductivity": {"method": "Calculated by the harmonic theory of Allen and Feldman, in r²SCAN+rVV10 without spin, by our plane-wave PAW DFT code. That relaxed the cell's atoms again at its volume, to 0.003 eV/Å, and found its force constants by perturbation theory, at 500 eV and Γ. They were interpolated to 4×4×4 wavevectors, with the long-ranged forces of the Born charges. A mode's diffusivity sums its couplings to the others by the heat flux, and we gave that sum's delta function a Gaussian's standard deviation of 1 meV, which is four spacings of the lower half of the modes. The modes have Bose–Einstein statistics, and the structure is frozen at every temperature. Anharmonicity, the long free paths of sound waves, any electrons' heat and a film's interfaces are left out.", "known_error": "It usually reads low, and it failed its check on films. For about 55 bulk oxide glasses at room temperature, it gave a median 0.8 of the measured value, and 0.65 to 1.1 for eight in ten. About a quarter of those were measured as diffusivities, which we multiplied by our own heat capacities. For 19 oxide and nitride films the median was 0.8 too, but that range was 0.5 to 1.6, and it predicted the changes between one laboratory's films no better than assuming none. In–Zn and In–Ga–Zn oxides read 0.45 to 0.75, and no oxide of Hf or Zr could be checked. Other temperatures are nearly unchecked, and the cold values can be much lower still, as Si₃N₄'s was at 100 K.", "at_300_k_w_per_m_k": 0.778, "along_x_y_and_z_at_300_k_w_per_m_k": [0.817, 0.773, 0.743], "by_temperature_w_per_m_k": {"100 K": 0.438, "150 K": 0.574, "200 K": 0.668, "250 K": 0.733, "300 K": 0.778, "400 K": 0.832, "500 K": 0.862, "600 K": 0.879}}, "dielectric_response": {"method": "Perturbation theory in r²SCAN+rVV10 by our DFT code, on a shifted 2×2×2 mesh, with the ions' part from the harmonic modes at Γ. One soft mode can dominate that part in a cell.", "known_error": "These weren't themselves checked against measurements. In 356 oxide cells both constants were a median 2% above those of a method in VASP, whose static constant erred by about 25% against measured oxides. That one was 1.6 to 1.8 times too high for five of nine films with much La or Zr, and only 0.4 to 0.6 of the four highest measured constants, those of Nb₂O₅, SrTa₂O₆, LaLuO₃ and a bismuth borate.", "electronic_dielectric_constant": 4.39, "static_dielectric_constant": 15.1, "mean_born_charges_e": {"In": 3.28, "O": -2.09, "Sn": 4.0, "Zn": 2.19}}, "notes_on_the_results": {"remarks": ["1 of the 6 melts showed Bragg peaks at first, and ended amorphous only when cooled again, faster."]}, "run_times": ["r²SCAN+rVV10 relaxation, perturbation theory with a field and Allen–Feldman sums in our DFT code (98 atoms): 679 s on 16 vCPUs (AMD EPYC)."]}